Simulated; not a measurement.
{"formula": "Nb2.429Hf2.571Te4", "space_group": "I4/m", "property": "random alloy", "of": {"alloy": "(Nb1-xHfx)5Te4", "x": 0.514}, "method": {"name": "r²SCAN on a special quasirandom cell of 63 atoms, at 0 K and without the entropy of mixing", "program": "The DFT code, and icet 4.0 for the arrangement", "known_error": "We have no test on such alloys, and in our tests on eight alloys of two metals, the mixing energy missed the measured or fitted one by 17 meV per atom on average, and by 48 in Cu–Au."}, "notes": ["Nb is spread evenly over 2 kinds of site, though real atoms may prefer one.", "The formation energy is relative to bcc Nb, hcp Hf and trigonal Te."], "values": {"mixing_energy_meV_per_atom": -18.8, "interaction_parameter_eV_per_shared_site": -0.135, "formation_energy_eV_per_atom": -0.605, "density_g_per_cm3": 9.53, "volume_Å3_per_atom": 23.15, "volume_above_vegards_law_percent": -0.3}, "structure": {"cell": {"a": 10.517, "c": 3.767}, "sites": [[{"Nb": 0.486, "Hf": 0.514}, "2a", 0, 0, 0], [{"Nb": 0.486, "Hf": 0.514}, "8h", 0.3119, 0.373, 0], ["Te", "8h", 0.0559, 0.2841, 0]], "relaxed_in": "r²SCAN", "starting_structure": "one between the relaxed Nb5Te4 and Hf5Te4, both begun in the structure of Nb5Te4, which is a measured one from the Crystallography Open Database"}, "ground_state": {"method": "r²SCAN", "program": "dft", "energy_above_hull_meV_per_atom": 84}, "notes_on_the_results": {"notes": ["Among measured and predicted phases the hull is of HfTe2 (P-3m1), Hf2NbTe2 (I4/mmm) and Nb, and lies 103 meV per atom below the end members in this structure, from which the mixing energy is taken.", "The mixing energy takes the end members on the cell's own k-points, and would be −18.9 meV per atom with them on their usual meshes. In our tests on small cells of metals, the k-points left errors of up to 4 meV per atom in the mixing energy.", "Neither end member was found to have moments, and the cell was calculated without spin. Another cell, which was started with parallel spins on Nb, gave a mixing energy of −18.8 meV per atom, at x = 0.514.", "The structure is the supercell's average, in Nb5Te4's symmetry, and the atoms lie up to 0.14 Å from its sites. A learned potential took the relaxation's first steps, and DFT finished it."]}, "run_times": {"this_property": ["r²SCAN single point, 10 runs: from 6 s (9 atoms, 48 k-points, spin-polarised) to 51 s (18 atoms, 80 k-points, spin-polarised, light settings) on 4 vCPUs, summing to 3.6 min.", "r²SCAN single point, 2 runs (18 atoms, 96 k-points, spin-polarised, light settings): 28 to 30 s each on 16 vCPUs (Intel Xeon).", "r²SCAN relaxation (9 atoms, 180 k-points, 7 steps): 46 s on 4 vCPUs (Intel Xeon Platinum 8259CL).", "r²SCAN single point with band energies (9 atoms, 324 k-points, bands at 166 k-points): 30 s on 4 vCPUs (Intel Xeon Platinum 8488C).", "r²SCAN single point with density of states (9 atoms, 135 k-points, 1,080-point k-mesh for the density of states): 10 s on 16 vCPUs (AMD EPYC).", "r²SCAN+SOC single point with density of states (9 atoms, 135 k-points, 1,080-point k-mesh for the density of states): 22 s on 16 vCPUs (Intel Xeon).", "The learned potential PET-MAD, first guess at the structure, which DFT may not use (9 atoms): 13 s on 4 vCPUs (Intel Xeon).", "r²SCAN single point, 7 runs (9 atoms): from 11 s (160 k-points, light settings) to 27 s (160 k-points, spin-polarised, light settings) on 4 vCPUs (AMD EPYC), summing to 2.1 min.", "r²SCAN single point, 10 runs: from 12 s (9 atoms, 648 k-points) to 5.0 min (63 atoms, 80 k-points) on 16 vCPUs (AMD EPYC), summing to 13 min.", "r²SCAN relaxation, 2 runs: 9 s (9 atoms, 180 k-points, 4 steps) and 6.8 min (63 atoms, 40 k-points, 5 steps) on 16 vCPUs (AMD EPYC).", "r²SCAN relaxation, 2 runs (63 atoms, 40 k-points, spin-polarised, 8 steps): 9.3 to 10 min each on 32 vCPUs (AMD EPYC).", "r²SCAN single point with band energies (9 atoms, 320 k-points, bands at 166 k-points): 15 s on 16 vCPUs (AMD EPYC).", "The learned potential PET-OMat, relaxations of the shaken end members, with the choice of their supercell (63 atoms): 19 s on 4 vCPUs (Intel Xeon).", "icet and the learned potential PET-OMat, search for a special quasirandom structure, and its relaxation to start DFT from (63 atoms): 26 s on 4 vCPUs (Intel Xeon).", "r²SCAN relaxation, unconverged (63 atoms, 40 k-points, 7 steps): 5.7 min on 16 vCPUs (AMD EPYC).", "Together these used 18 vCPU-hours.", "Of these, the runs added for a random alloy's supercell (methods run: r²SCAN, a learned potential) used 18 vCPU-hours.", "A calculation may also rest on runs that weren't added for it.", "Its runs, timed or not, include those on its pure end members."]}}